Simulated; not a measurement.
{"material": "amorphous SiO₂/largely crystalline HfO₂ with an oxide layer of Ti", "family": "dipole layers between amorphous silica and largely crystalline hafnia", "design": {"dopant": "Ti", "codopant": null, "share": 50}, "added_cations_1e14_per_cm2": {"Ti": 7.26}, "method": "Learned potentials made this structure. NEP89 quenched the two films, and PET-MAD relaxed them, and then, with every mass set to 25 u, melted the middle of the stack at 5000 K, held it at 3200 K for 4.5 ps, cooled it to 1400 K in 9 ps and then to 100 K, and relaxed it. r²SCAN at 500 eV (PAW, Γ point, dipole correction) then relaxed it for up to 12 steps, towards 0.12 eV/Å. Atoms tagged 0 stayed where the potentials put them, and those tagged 2 moved as one body. The undoped stacks' and crystalline oxides' values were calculated beforehand in the DFT code, with the same PAW files. A threshold shift is the vacuum step of a blank, which is the same stack with a layer of HfO₂, less this stack's.", "check_against_measurements": "This method missed its check: for six elements, differences between mean shifts were 0.32 V off, where 0.25 was allowed and predicting no change gives 0.44. That supports a large change's direction, and not its size. The other quantities are unchecked. Measured with Ti alone, in other stacks: about +0.25 V for 1 nm of its oxide (Maeng et al., Applied Physics Letters 96, 082905, 2010).", "limits": "There is no silicon channel, gate metal or fixed charge, and the layer was put at the interface by hand. The potentials have no explicit long-range electrostatics. PET-MAD's energies favour large dipoles more than r²SCAN's do, so it probably exaggerates differences between layers. The slab's free faces can set its gap. The melt's height is fixed by an assumed volume for each oxide, which the added thickness mostly repeats.", "note": "This is one small glass. Its step scatters from glass to glass by 0.6 to 1.2 V, depending on the layer, so only the mean of many is a prediction. A state's shares are as the DFT code divides it among the atoms, and another division would give other shares.", "zero_of_the_shifts": "The blank only adds HfO₂ to HfO₂, which should shift nothing, yet its vacuum step lies 0.26 ± 0.05 V from that of the stack with no layer, for an unknown cause. So the zero of these shifts is unsure by about that much, and those from the blank were mostly more negative than the measured ones. This layer's mean shift is negative from the blank and positive from the stack with no layer, so the calculation doesn't show which way it moves a threshold.", "threshold_shift_of_all_cells_V": {"mean": -0.029, "standard_error": 0.062, "cells": 127, "mean_from_the_stack_with_no_layer": 0.234}, "r2SCAN": {"vacuum_step_hafnia_less_silica_eV": -1.254, "slab_gap_eV": 2.65, "highest_filled_state_shares": {"O": 0.95, "Si": 0.0, "Hf": 0.05, "Ti": 0.0}, "lowest_empty_state_shares": {"O": 0.23, "Si": 0.01, "Hf": 0.02, "Ti": 0.75}, "threshold_shift_V": -0.013, "largest_force_left_eV_per_angstrom": 0.061, "dopants": {"Ti": {"effective_coordination_number": 4.5, "oxygen_bond_angstrom": 1.895, "share_of_its_oxygens_on_Si": 0.36, "share_of_its_oxygens_on_Hf": 0.54}}, "Si_O_Si_bridges": 41, "oxygens_on_one_Si": 14, "O_O_bonds": 0}, "structure_from_the_learned_potentials": {"cell_angstrom": [10.5, 10.5, 29.0], "elements": "O O Si O O O O O O Si Si O Si Si Si O O O Si O O O Si O O O Si Si O O Si O O O Si O Si O O Si O O O O O Si O Si O Si Si O O Si Si Si O O O O O Si O O O O Si Si O O O O Hf O O Hf Hf O O Hf O O O Hf O O O O O O O O O Hf O O O Hf Hf O O Hf O Hf O O Hf O Hf O Hf O O O Hf O Hf Hf O O O O O Hf Hf O Hf Hf Hf Hf O O O O O O Hf O O O O Hf O O O O Ti O Ti O O Ti O O O O O O O Ti O O Ti Ti O Ti O Ti", "tags": "011110111000001011111011111000010110111000100010011000110110111011010101211221211111222112112222112221111222212121111222221121121111112211222222111111111111111111111111", "positions_angstrom": [[4.499, 5.243, 8.083], [1.916, 2.708, 9.862], [4.808, 3.643, 11.961], [6.377, 3.069, 15.739], [1.471, 3.233, 16.33], [5.368, 9.921, 7.913], [5.219, 4.529, 13.242], [10.468, 4.395, 14.02], [0.518, 6.942, 10.356], [0.792, 3.009, 8.734], [7.914, 2.068, 6.459], [8.447, 5.785, 8.593], [2.76, 0.124, 5.719], [0.438, 2.083, 5.949], [0.118, 8.146, 11.378], [2.792, 8.955, 5.306], [1.418, 9.07, 11.249], [9.308, 9.076, 11.07], [8.207, 9.789, 15.034], [5.486, 7.14, 12.692], [10.355, 0.152, 12.847], [0.823, 3.657, 5.564], [4.314, 7.514, 11.676], [5.83, 5.526, 16.105], [10.375, 7.419, 12.815], [6.098, 0.932, 9.916], [1.795, 3.281, 11.392], [3.788, 9.513, 8.107], [1.086, 4.467, 8.015], [6.609, 2.054, 5.454], [2.963, 7.455, 6.136], [4.788, 7.074, 10.161], [4.731, 3.863, 5.829], [5.766, 2.339, 12.036], [4.312, 5.608, 9.61], [4.02, 1.155, 5.3], [1.801, 6.083, 10.871], [2.861, 6.766, 11.916], [5.131, 8.94, 16.09], [8.201, 5.135, 7.136], [9.337, 1.757, 5.706], [6.716, 5.608, 6.567], [1.336, 1.39, 14.591], [8.079, 3.522, 7.163], [2.84, 0.066, 7.338], [6.01, 0.874, 8.329], [4.983, 4.491, 10.582], [5.057, 2.26, 5.987], [9.622, 5.495, 6.365], [1.142, 1.095, 13.001], [6.895, 1.837, 10.992], [3.342, 8.028, 7.614], [1.396, 0.926, 5.259], [5.08, 5.308, 6.554], [2.82, 9.844, 11.193], [5.299, 0.022, 15.71], [7.493, 1.018, 7.65], [2.478, 0.596, 12.182], [1.165, 4.763, 11.52], [1.676, 6.366, 6.153], [2.707, 5.595, 9.659], [3.885, 7.78, 16.199], [9.943, 3.311, 9.576], [4.261, 6.503, 5.756], [3.316, 9.88, 9.649], [8.344, 8.549, 16.042], [0.707, 5.04, 6.503], [8.95, 10.177, 12.217], [0.707, 1.94, 7.531], [3.255, 3.244, 12.074], [5.08, 1.998, 7.6], [8.014, 0.887, 11.704], [9.056, 4.676, 22.202], [5.538, 10.209, 20.127], [7.32, 10.063, 18.352], [3.804, 2.09, 23.308], [7.304, 2.09, 23.31], [8.996, 2.202, 20.026], [5.553, 6.039, 23.683], [7.683, 6.443, 16.333], [2.203, 7.469, 19.421], [3.573, 4.799, 17.936], [9.176, 10.101, 20.095], [5.563, 8.932, 18.506], [0.3, 8.813, 21.926], [9.057, 3.234, 23.732], [3.804, 8.812, 21.923], [7.435, 6.306, 14.259], [5.751, 0.868, 16.999], [3.808, 6.09, 21.724], [0.365, 4.858, 18.04], [8.718, 5.24, 11.648], [7.298, 8.811, 21.925], [9.049, 9.925, 22.209], [7.302, 6.092, 21.724], [9.05, 0.79, 23.682], [2.061, 4.943, 19.974], [0.388, 6.379, 19.517], [5.552, 9.929, 22.212], [7.309, 3.562, 21.916], [2.053, 3.232, 23.726], [0.206, 0.994, 19.704], [7.618, 2.308, 18.012], [7.25, 6.196, 19.64], [9.07, 4.914, 20.098], [0.304, 6.093, 21.723], [5.557, 4.678, 22.201], [5.553, 0.794, 23.689], [0.301, 7.336, 23.312], [7.838, 5.125, 17.897], [3.803, 7.336, 23.312], [5.485, 2.183, 19.668], [9.048, 8.48, 23.737], [5.589, 5.009, 20.019], [9.115, 3.616, 18.537], [5.526, 7.51, 19.902], [8.951, 8.847, 18.431], [0.302, 2.089, 23.306], [2.052, 6.037, 23.679], [3.806, 3.561, 21.914], [2.052, 0.79, 23.679], [0.3, 0.842, 21.723], [4.35, 7.288, 17.701], [7.16, 1.138, 19.677], [7.299, 7.336, 23.313], [8.327, 9.374, 13.486], [9.3, 5.902, 13.42], [2.052, 9.924, 22.207], [1.813, 9.126, 18.108], [3.895, 6.18, 19.506], [9.532, 5.96, 15.722], [2.166, 2.323, 19.66], [1.838, 10.226, 19.973], [9.019, 7.395, 19.834], [3.81, 0.842, 21.725], [2.052, 8.479, 23.735], [3.862, 1.114, 19.52], [3.782, 9.932, 18.323], [7.3, 0.842, 21.726], [0.304, 3.562, 21.912], [5.549, 8.483, 23.741], [2.056, 4.676, 22.201], [9.053, 6.039, 23.681], [5.555, 3.236, 23.727], [6.76, 0.139, 14.942], [10.414, 10.332, 17.895], [2.071, 3.66, 18.377], [7.445, 3.161, 10.25], [7.347, 1.785, 16.303], [9.288, 3.07, 16.242], [7.212, 7.566, 18.008], [0.239, 1.326, 16.498], [0.182, 7.798, 18.018], [2.442, 8.427, 16.345], [4.017, 6.834, 14.923], [1.88, 0.641, 16.864], [3.646, 2.386, 17.527], [4.058, 0.69, 14.972], [4.049, 9.081, 11.913], [4.831, 3.947, 16.619], [9.065, 0.572, 15.646], [3.804, 3.56, 15.299], [5.519, 6.031, 14.119], [8.648, 4.5, 10.011], [0.731, 2.44, 12.233], [2.912, 1.92, 15.781], [0.211, 2.313, 18.157], [10.497, 4.343, 15.782]]}, "structure_after_r2SCAN": {"cell_angstrom": [10.5, 10.5, 29.0], "elements": "O O Si O O O O O O Si Si O Si Si Si O O O Si O O O Si O O O Si Si O O Si O O O Si O Si O O Si O O O O O Si O Si O Si Si O O Si Si Si O O O O O Si O O O O Si Si O O O O Hf O O Hf Hf O O Hf O O O Hf O O O O O O O O O Hf O O O Hf Hf O O Hf O Hf O O Hf O Hf O Hf O O O Hf O Hf Hf O O O O O Hf Hf O Hf Hf Hf Hf O O O O O O Hf O O O O Hf O O O O Ti O Ti O O Ti O O O O O O O Ti O O Ti Ti O Ti O Ti", "tags": "011110111000001011111011111000010110111000100010011000110110111011010101211221211111222112112222112221111222212121111222221121121111112211222222111111111111111111111111", "positions_angstrom": [[4.499, 5.243, 8.083], [1.911, 2.686, 9.862], [4.755, 3.585, 11.961], [6.325, 2.957, 15.758], [1.442, 3.141, 16.396], [5.368, 9.921, 7.913], [5.169, 4.484, 13.23], [10.462, 4.345, 14.024], [0.466, 6.888, 10.397], [0.792, 3.009, 8.734], [7.914, 2.068, 6.459], [8.447, 5.785, 8.593], [2.76, 0.124, 5.719], [0.438, 2.083, 5.949], [0.082, 8.107, 11.404], [2.792, 8.955, 5.306], [1.379, 9.027, 11.217], [9.269, 9.028, 11.082], [8.137, 9.67, 15.04], [5.457, 7.13, 12.725], [10.307, 0.098, 12.868], [0.823, 3.657, 5.564], [4.294, 7.48, 11.689], [5.78, 5.419, 16.094], [10.357, 7.398, 12.859], [6.103, 0.932, 9.913], [1.771, 3.225, 11.403], [3.788, 9.513, 8.107], [1.086, 4.467, 8.015], [6.609, 2.054, 5.454], [2.963, 7.455, 6.136], [4.792, 7.025, 10.19], [4.731, 3.863, 5.829], [5.741, 2.304, 12.042], [4.275, 5.585, 9.61], [4.02, 1.155, 5.3], [1.778, 6.053, 10.879], [2.845, 6.725, 11.925], [5.046, 8.816, 16.127], [8.201, 5.135, 7.136], [9.337, 1.757, 5.706], [6.716, 5.608, 6.567], [1.279, 1.344, 14.598], [8.079, 3.522, 7.163], [2.84, 0.066, 7.338], [6.01, 0.874, 8.329], [4.889, 4.426, 10.575], [5.057, 2.26, 5.987], [9.622, 5.495, 6.365], [1.09, 1.045, 13.004], [6.887, 1.822, 11.008], [3.342, 8.028, 7.614], [1.396, 0.926, 5.259], [5.08, 5.308, 6.554], [2.78, 9.804, 11.186], [5.222, -0.107, 15.736], [7.493, 1.018, 7.65], [2.423, 0.538, 12.193], [1.181, 4.719, 11.528], [1.676, 6.366, 6.153], [2.671, 5.635, 9.632], [3.81, 7.643, 16.222], [9.941, 3.313, 9.574], [4.261, 6.503, 5.756], [3.301, 9.866, 9.648], [8.263, 8.414, 16.03], [0.707, 5.04, 6.503], [8.905, 10.128, 12.229], [0.707, 1.94, 7.531], [3.217, 3.151, 12.112], [5.08, 1.998, 7.6], [7.989, 0.859, 11.728], [8.983, 4.531, 22.216], [5.476, 10.073, 20.131], [7.255, 9.92, 18.362], [3.732, 1.944, 23.321], [7.232, 1.945, 23.323], [8.935, 2.072, 20.04], [5.481, 5.893, 23.696], [7.631, 6.311, 16.349], [2.136, 7.319, 19.438], [3.516, 4.653, 17.949], [9.105, 9.964, 20.106], [5.501, 8.786, 18.518], [0.228, 8.667, 21.94], [8.984, 3.089, 23.745], [3.731, 8.667, 21.937], [7.402, 6.2, 14.266], [5.678, 0.741, 17.023], [3.736, 5.945, 21.737], [0.292, 4.717, 18.065], [8.741, 5.232, 11.669], [7.226, 8.666, 21.938], [8.976, 9.779, 22.223], [7.23, 5.947, 21.737], [8.977, 0.645, 23.695], [1.993, 4.799, 19.987], [0.313, 6.224, 19.542], [5.479, 9.783, 22.226], [7.236, 3.416, 21.929], [1.981, 3.086, 23.739], [0.133, 0.854, 19.718], [7.574, 2.146, 18.012], [7.173, 6.052, 19.652], [9.006, 4.772, 20.108], [0.232, 5.947, 21.736], [5.484, 4.533, 22.214], [5.48, 0.648, 23.702], [0.228, 7.19, 23.326], [7.759, 4.977, 17.905], [3.73, 7.191, 23.326], [5.426, 2.041, 19.681], [8.976, 8.335, 23.75], [5.52, 4.868, 20.026], [9.047, 3.485, 18.541], [5.455, 7.37, 19.918], [8.884, 8.703, 18.463], [0.23, 1.944, 23.32], [1.98, 5.891, 23.692], [3.734, 3.415, 21.927], [1.98, 0.644, 23.693], [0.228, 0.696, 21.736], [4.28, 7.134, 17.714], [7.1, 0.995, 19.687], [7.226, 7.191, 23.327], [8.271, 9.306, 13.482], [9.292, 5.863, 13.455], [1.98, 9.778, 22.221], [1.743, 8.97, 18.14], [3.825, 6.036, 19.521], [9.486, 5.845, 15.749], [2.104, 2.172, 19.643], [1.764, 10.082, 19.987], [8.934, 7.255, 19.861], [3.738, 0.696, 21.738], [1.98, 8.334, 23.748], [3.81, 0.968, 19.535], [3.709, 9.777, 18.352], [7.227, 0.697, 21.739], [0.232, 3.416, 21.925], [5.477, 8.338, 23.755], [1.984, 4.53, 22.214], [8.98, 5.893, 23.694], [5.482, 3.091, 23.74], [6.681, -0.004, 14.968], [10.358, 10.179, 17.906], [2.019, 3.526, 18.376], [7.45, 3.158, 10.298], [7.269, 1.646, 16.312], [9.253, 2.964, 16.213], [7.148, 7.423, 18.022], [0.177, 1.179, 16.524], [0.109, 7.645, 18.058], [2.362, 8.282, 16.372], [3.952, 6.713, 14.934], [1.813, 0.515, 16.86], [3.598, 2.245, 17.513], [3.987, 0.571, 14.996], [4.008, 9.044, 11.908], [4.782, 3.846, 16.6], [8.994, 0.442, 15.663], [3.755, 3.454, 15.286], [5.481, 5.976, 14.117], [8.645, 4.503, 10.022], [0.684, 2.382, 12.219], [2.853, 1.818, 15.79], [0.122, 2.165, 18.159], [10.466, 4.233, 15.785]]}, "run_times": ["melt and quench of 2 cells with the learned potential PET-MAD, 64 runs (168 atoms): 2,288 to 5,323 s each on 4 vCPUs (AMD EPYC, Intel Xeon).", "r²SCAN relaxation, 128 runs (168 atoms): 71 to 881 s each on 16 vCPUs (AMD EPYC, Intel Xeon).", "HSE06 single point, 4 runs (168 atoms): 429 to 846 s each on 16 vCPUs (AMD EPYC, Intel Xeon)."]}